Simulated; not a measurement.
{"formula": "C8H12N2S2Zn2", "space_group": "Cmc2_1", "property": "electric field gradients and quadrupole couplings", "method": {"name": "r²SCAN+rVV10", "program": "dft", "known_error": "In our tests on 74 crystals, 83 quadrupole couplings of various elements lay typically 10% from the measured ones, and within 25% four times in five, though small ones can be far off."}, "notes": ["The gradients are for atoms at rest. Vzz is the tensor's principal value of largest size. A coupling is the size of eQVzz/h, for the isotope's tabulated quadrupole moment Q (Stone, IAEA, INDC(NDS)-0833, 2021). A site's number counts its element's sites in the structure's order.", "Our tests had no ²H, and no ¹⁴N in a molecule. Where water or a CH₃, NH₃ or NH₄ group turns, a measured coupling is an average, and can be far smaller.", "The remaining notes are on the crystal's structure and ground state.", "The gap in r²SCAN+rVV10 is typically 20 to 30% too narrow, by our tests."], "values": {"sites": {"N": {"Vzz_1e21_V_per_m2": -6.88, "asymmetry": 0.37, "Vzz_axis": "at 67° to the line to its nearest atom, an H", "isotope": "14N", "quadrupole_coupling_size_MHz": 3.4, "highest_NQR_line_MHz": 2.87}, "H1": {"Vzz_1e21_V_per_m2": 2.85, "asymmetry": 0.05, "isotope": "2H", "quadrupole_coupling_size_MHz": 0.197, "highest_NQR_line_MHz": 0.15}, "H2": {"Vzz_1e21_V_per_m2": 2.8, "asymmetry": 0.08, "isotope": "2H", "quadrupole_coupling_size_MHz": 0.193, "highest_NQR_line_MHz": 0.149}, "H3": {"Vzz_1e21_V_per_m2": 2.86, "asymmetry": 0.07, "isotope": "2H", "quadrupole_coupling_size_MHz": 0.197, "highest_NQR_line_MHz": 0.152}, "H4": {"Vzz_1e21_V_per_m2": 2.69, "asymmetry": 0.07, "isotope": "2H", "quadrupole_coupling_size_MHz": 0.186, "highest_NQR_line_MHz": 0.143}, "H5": {"Vzz_1e21_V_per_m2": 2.62, "asymmetry": 0.05, "isotope": "2H", "quadrupole_coupling_size_MHz": 0.181, "highest_NQR_line_MHz": 0.138}, "H6": {"Vzz_1e21_V_per_m2": 3.14, "asymmetry": 0.11, "isotope": "2H", "quadrupole_coupling_size_MHz": 0.217, "highest_NQR_line_MHz": 0.169}, "H7": {"Vzz_1e21_V_per_m2": 3.39, "asymmetry": 0.11, "isotope": "2H", "quadrupole_coupling_size_MHz": 0.235, "highest_NQR_line_MHz": 0.183}, "Zn": {"Vzz_1e21_V_per_m2": 2.54, "asymmetry": 0.42, "isotope": "67Zn", "quadrupole_coupling_size_MHz": 7.49, "highest_NQR_line_MHz": 2.17}, "C1": {"Vzz_1e21_V_per_m2": 3.23, "asymmetry": 0.01}, "C2": {"Vzz_1e21_V_per_m2": 2.36, "asymmetry": 0.11}, "C3": {"Vzz_1e21_V_per_m2": 2.36, "asymmetry": 0.23}, "C4": {"Vzz_1e21_V_per_m2": 2.96, "asymmetry": 0.31}, "C5": {"Vzz_1e21_V_per_m2": 2.56, "asymmetry": 0.4}, "S": {"Vzz_1e21_V_per_m2": -3.36, "asymmetry": 0.37, "isotope": "33S", "quadrupole_coupling_size_MHz": 5.65, "highest_NQR_line_MHz": 2.89}}}, "structure": {"cell": {"a": 24.661, "b": 6.468, "c": 6.16}, "sites": [["N", "8b", 0.1507, 0.2172, 0], ["H", "4a", 0, 0.1113, 0.5289], ["H", "4a", 0, 0.3711, 0.7769], ["H", "8b", 0.0868, 0.1691, 0.3414], ["H", "8b", 0.0953, 0.2656, 0.7501], ["H", "8b", 0.1082, 0.4802, 0.9147], ["H", "8b", 0.157, 0.2476, 0.1613], ["H", "8b", 0.1509, 0.0602, 0.9833], ["Zn", "8b", 0.2193, 0.3541, 0.8559], ["C", "4a", 0, 0.1675, 0.3635], ["C", "4a", 0, 0.3136, 0.9427], ["C", "8b", 0.049, 0.2005, 0.2572], ["C", "8b", 0.0494, 0.2737, 0.0444], ["C", "8b", 0.1008, 0.3131, 0.9192], ["S", "8b", 0.2048, 0.3105, 0.4867]], "relaxed_in": "r²SCAN+rVV10", "starting_structure": "a measured one from the Crystallography Open Database"}, "ground_state": {"method": "r²SCAN+rVV10", "program": "dft", "energy_above_hull_meV_per_atom": 95, "magnetic_order": "none"}, "notes_on_the_results": {"notes": ["By Löwdin's projections, N's p orbital along the axis of Vzz holds 1.72 electrons, and the two across it 1.27 each on average. These counts move charge from anions to cations, so they compare only between sites with like neighbours, and to about 0.03 electron. In our tests such counts followed large changes of a gradient, but not always those of about 10%."]}, "run_times": {"this_property": ["r²SCAN+rVV10 single point with electric field gradients (52 atoms, 72 k-points): 21 s on 16 vCPUs (AMD EPYC).", "r²SCAN+rVV10 single point (52 atoms, 72 k-points): 32 s on 16 vCPUs (AMD EPYC).", "Together these used 14 vCPU-minutes."]}}